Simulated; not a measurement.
{"formula": "MgGa2Al2", "space_group": "C2/c", "property": "electric field gradients and quadrupole couplings", "method": {"name": "r²SCAN", "program": "dft", "known_error": "In our tests on 74 crystals, 83 quadrupole couplings of various elements lay typically 10% from the measured ones, and within 25% four times in five, though small ones can be far off."}, "notes": ["The gradients are for atoms at rest. Vzz is the tensor's principal value of largest size. A coupling is the size of eQVzz/h, for the isotope's tabulated quadrupole moment Q (Stone, IAEA, INDC(NDS)-0833, 2021). A site's number counts its element's sites in the structure's order."], "caution": "Some of these results are doubtful; see the notes after them.", "values": {"sites": {"Mg": {"Vzz_1e21_V_per_m2": 0.39, "asymmetry": 0.34, "isotope": "25Mg", "quadrupole_coupling_size_MHz": 1.85, "highest_NQR_line_MHz": 0.544}, "Ga1": {"Vzz_1e21_V_per_m2": 4.45, "asymmetry": 0.22, "isotope": "69Ga", "quadrupole_coupling_size_MHz": 18.4, "highest_NQR_line_MHz": 9.27}, "Ga2": {"Vzz_1e21_V_per_m2": -2.36, "asymmetry": 0.04, "isotope": "69Ga", "quadrupole_coupling_size_MHz": 9.76, "highest_NQR_line_MHz": 4.88}, "Al": {"Vzz_1e21_V_per_m2": -0.6, "asymmetry": 0.45, "Vzz_axis": "at 43° to its shortest bond (to Ga)", "isotope": "27Al", "quadrupole_coupling_size_MHz": 2.11, "highest_NQR_line_MHz": 0.611}}}, "structure": {"cell": {"a": 7.459, "b": 12.714, "c": 4.93, "beta": 130.6}, "sites": [["Mg", "4e", 0, 0.15, 0.25], ["Ga", "4e", 0, 0.3768, 0.25], ["Ga", "4e", 0, 0.7385, 0.25], ["Al", "8f", 0.2431, 0.058, 0.9918]], "relaxed_in": "r²SCAN", "starting_structure": "a calculated one from the Alexandria database"}, "ground_state": {"method": "r²SCAN", "program": "dft", "energy_above_hull_meV_per_atom": 123, "magnetic_order": "none"}, "notes_on_the_results": {"notes": ["At Al, a coarser mesh of k-points changes the gradient by 7%.", "By Löwdin's projections, Al's p orbital along the axis of Vzz holds 0.71 electrons, and the two across it 0.71 each on average. These counts move charge from anions to cations, so they compare only between sites with like neighbours, and to about 0.03 electron. In our tests an imbalance of under 0.2 electron followed the gradient poorly.", "At Mg, Ga1 and Ga2, a coarser mesh of k-points may change the gradient by up to a quarter, or by 0.04 × 10²¹ V/m² where it is small.", "The remaining notes are on the crystal's structure and ground state.", "Another structure of this formula, one built by analogy with a form of CaGa₂Al₂, in space group I4/mmm, lies 65 meV per atom below the crystal."]}, "run_times": {"this_property": ["r²SCAN single point with electric field gradients, 2 runs (10 atoms): 8 s (1,050 k-points) and 33 s (2,295 k-points) on 16 vCPUs.", "r²SCAN single point (10 atoms, 480 k-points): 15 s on 16 vCPUs (Intel Xeon).", "Together these used 15 vCPU-minutes."]}}